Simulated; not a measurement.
{"formula": "Pb2SbAt", "space_group": "R-3m", "property": "relaxed structure and formation energy", "method": {"name": "r²SCAN+rVV10", "program": "dft", "known_error": "On compounds with a large volume per atom in our tests, it missed measured formation enthalpies by 0.06 eV per atom and volumes by 1.7% on average."}, "notes": ["A learned potential took the relaxation's first steps, and DFT finished it. No distortion of lower symmetry was looked for, except any that an order of spins or orbitals brings, so the crystal may be unstable against one.", "The values with spin–orbit coupling rest on a further run, with no atom moved. All the others leave it out. In our tests on four compounds of Pb, formation energies lay 0.12 eV per atom below measured enthalpies on average without the coupling, and 0.03 below with it.", "The hull is built from a list of measured and predicted phases of these elements, in the same method. Most of those were relaxed by a learned potential and then loosely by DFT, which in a few left the potential's cell as it was.", "Our list of phases has no other structure of this formula, so none was compared.", "Nearly all the compounds of At from which the hull is built are copies of like elements' compounds, so a missing competing phase is likelier than usual.", "Spin–orbit coupling, left out unless a result names it, is strong in At. In our r²SCAN tests it raised four astatides' formation energies by 0.2 eV per At atom, lowered KAtF₄'s by as much, and narrowed the astatides' gaps by up to 0.9 eV.", "Astatine has no stable isotope, so this crystal is radioactive."], "caution": "Some of these results are doubtful; see the notes after them.", "structure": {"cell": {"a": 4.617, "c": 23.668}, "sites": [["Pb", "6c", 0, 0, 0.2642], ["Sb", "3a", 0, 0, 0], ["At", "3b", 0, 0, 0.5]], "relaxed_in": "r²SCAN+rVV10", "before_relaxation": {"source": "a guess, made by putting other elements into another crystal's structure, with its cell estimated from like compounds, by learned potentials and a fit to DFT's volumes", "space_group": "R-3m", "cell": {"a": 4.584, "c": 24.616}, "sites": [["Pb", "6c", 0, 0, 0.266], ["Sb", "3a", 0, 0, 0], ["At", "3b", 0, 0, 0.5]]}}, "values": {"formation_energy_eV_per_atom": -0.269, "energy_above_hull_meV_per_atom": 0, "band_gap_eV": 0.0, "states_at_fermi_level_per_eV_per_atom": 0.007, "unenhanced_sommerfeld_coefficient_mJ_per_K2_per_mol_of_atoms": 0.017, "density_g_per_cm3": 8.51, "volume_Å3_per_atom": 36.4, "magnetic_order": "none", "formation_energy_with_spin_orbit_eV_per_atom": -0.183, "band_gap_with_spin_orbit_eV": 0.0, "states_at_fermi_level_with_spin_orbit_per_eV_per_atom": 0.04, "dimensions_of_bonding": 3, "is_polar": false, "nearest_neighbours_Å": {"Pb–Sb": 3.13, "Pb–At": 3.53}, "neighbours": {"Pb": "3 Sb at 3.13 Å and 3 At at 3.53 Å", "Sb": "6 Pb at 3.13 Å [octahedron, angles 85 to 95°]", "At": "6 Pb at 3.53 Å [AtPb₆ octahedron, angles 82 to 98°]"}, "lowest_mixture_of_other_formulas": [{"formula": "Pb3SbAt3", "space_group": "P2_1/m", "share_of_atoms": 0.583, "formation_energy_eV_per_atom": -0.392, "structure_is_by_analogy": true}, {"formula": "Pb3Sb2", "space_group": "R-3m", "share_of_atoms": 0.417, "formation_energy_eV_per_atom": -0.044, "structure_is_from": "Alexandria"}], "energy_above_that_mixture_meV_per_atom": -22}, "notes_on_the_results": {"notes": ["The states at the Fermi level are averaged over about 0.1 eV. The mesh of k-points doesn't resolve so few, so they and the Sommerfeld coefficient are only rough.", "The formation energy is relative to fcc Pb, rhombohedral Sb and solid At₂ (a calculated form, as the solid has never been made).", "The relaxed crystal is itself among the listed phases, one built by analogy with a form of Pb₂SbI.", "No moments survive from a start with parallel spins.", "It has no gap, as the valence and conduction bands overlap, by at least 0.05 eV.", "With spin–orbit coupling it has no gap, as the valence and conduction bands overlap by at least 0.45 eV. Without it there is none, as they overlap by at least 0.05 eV. The two overlaps come from different k-points, so a change in them needn't all be the coupling's.", "Its bands, in r²SCAN+rVV10, touch or overlap only slightly, and that functional can close a real gap."]}, "run_times": {"relaxation_and_ground_state": ["The learned potential PET-MAD, first guess at the structure, which DFT may not use (4 atoms): 12 s on 4 vCPUs (AMD EPYC).", "r²SCAN+rVV10 single point, 3 runs (4 atoms): from 11 s (256 k-points, light settings) to 30 s (256 k-points, spin-polarised, light settings) on 4 vCPUs (Intel Xeon), summing to 63 s.", "r²SCAN+rVV10 relaxation (4 atoms, 256 k-points, 13 steps): 3.1 min on 4 vCPUs (Intel Xeon).", "r²SCAN+rVV10 relaxation (4 atoms, 1,728 k-points, 6 steps): 88 s on 16 vCPUs (Intel Xeon).", "r²SCAN+rVV10 single point with band energies, 2 runs (4 atoms, 338 k-points): 21 s (bands at 8 k-points) and 42 s (bands at 154 k-points) on 4 vCPUs (Intel Xeon).", "r²SCAN+rVV10 single point with band energies (4 atoms, 338 k-points, bands at 522 k-points): 20 s on 16 vCPUs (Intel Xeon).", "r²SCAN+rVV10 single point with density of states (4 atoms, 1,323 k-points): 13 s on 16 vCPUs (Intel Xeon).", "r²SCAN+rVV10+SOC single point with density of states (4 atoms, 1,323 k-points): 89 s on 16 vCPUs (Intel Xeon).", "r²SCAN+rVV10+SOC single point with band energies (4 atoms, 1,323 k-points, bands at 7 k-points): 70 s on 16 vCPUs (Intel Xeon).", "Together these used 96 vCPU-minutes."]}}